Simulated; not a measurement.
{"formula": "Sc3CrO6", "space_group": "R-3", "property": "lattice thermal conductivity", "of": {"temperature_K": 300}, "method": {"name": "the phonons' Boltzmann equation with three-phonon, four-phonon and isotope scattering but none by spins, and wave-like tunnelling between branches, on forces from r²SCAN+U", "program": "The DFT code, phono3py 4.13 and FourPhonon 1.3, with our own scripts for the force constants", "known_error": "In our test of r²SCAN near 300 K on 44 crystals that are bonded in three dimensions, it lay typically 13% above single crystals' measured values and 50% above polycrystals', and one in ten was off by a factor of 2. None of those was a metal or a magnet, or held hydrogen."}, "notes": ["The conductivity is a mean over directions, for the perfect lattice as it is at 0 K, whether or not that survives to this temperature.", "The force constants were fitted to the forces in 70 randomly displaced supercells, with Born charges found by perturbation theory with PBEsol+U, on the crystal as relaxed in that, with a U of 2.8 eV on Cr.", "The forces are those of the ferromagnetic state that was calculated, at 0 K. Heat that the spins carry is left out, and so is their scattering of phonons. That scattering would lower the lattice's part, above all where the spins are disordered. In our test at 300 K, MnF₂, MnO and MnTe, and NiO and Fe₂O₃ with a U, came out at 0.7 to 1.4 times their measured conductivities, but Cr₂O₃ at 3.4 times.", "The strongest bonds set the cubic forces' share, which says little of a loosely held atom.", "The carriers' medians are weighted by the heat that each mode carries, and that of the free path needn't be the product of the other two. These medians follow whichever modes still carry the heat, so more scattering can raise them.", "Branches are counted from the lowest at each wavevector.", "The phonons' mesh has 375 wavevectors, and a listed mode's share of the heat is that of all its equivalent wavevectors together. The modes nearest Γ also stand for the longer waves that the mesh misses, so their shares, and those of the lowest frequencies, depend on the mesh.", "Tunnelling between branches is in the conductivity, and is left out of the shares of the heat and of the medians.", "The crystal is taken as perfectly ordered, and any mixing of its elements on one kind of site, as in a solid solution, would usually lower the conductivity, and greatly if their masses differ widely.", "An element's sites are numbered in the order in which the structure lists them.", "The heat capacity and the diffusivity too are the vibrations' alone.", "Wavevectors q are in the reciprocal axes of the conventional cell.", "The remaining notes are on the crystal's structure and ground state.", "In our tests on oxides, the gap in r²SCAN with a U missed measured ones by 0.5 eV on average, and was about as often too wide as too narrow.", "r²SCAN+U can choose the wrong magnetic order, or give one to a crystal that really has none."], "caution": "The crystal's structure or ground state is in some doubt; see the notes after the results.", "structure": {"cell": {"a": 8.773, "c": 10.225}, "sites": [["Sc", "18f", 0.0426, 0.2673, 0.2051], ["Cr", "3a", 0, 0, 0], ["Cr", "3b", 0, 0, 0.5], ["O", "18f", 0.0247, 0.2087, 0.4009], ["O", "18f", 0.0274, 0.1867, 0.8784]], "relaxed_in": "r²SCAN+U (U = 1 eV on Cr)", "starting_structure": "a calculated one from the Alexandria database"}, "values": {"conductivity_W_per_m_K": 19, "conductivity_by_axis_W_per_m_K": {"a": 19, "b": 19, "c": 18}, "isotopically_pure_conductivity_W_per_m_K": 19, "conductivity_in_100_nm_grains_W_per_m_K": 11, "conductivity_by_axis_within_one_100_nm_grain_W_per_m_K": {"a": 11, "b": 11, "c": 9.7}, "frequency_below_which_heat_is_carried_in_100_nm_grains_cm-1": {"50%": 130, "90%": 278}, "percent_of_heat_by_the_lowest_three_branches_in_100_nm_grains": 61, "lattice_thermal_diffusivity_mm2_per_s": 6.9, "isochoric_heat_capacity_MJ_per_m3_K": 2.71, "heat_carriers": {"median_free_path_nm": 62, "median_speed_km_per_s": 4.4, "median_lifetime_ps": 13, "percent_of_heat_capacity_that_carries_half_the_heat": 0.95}, "frequency_below_which_heat_is_carried_cm-1": {"50%": 94, "90%": 233}, "percent_of_heat_by_frequency_cm-1": {"0 to 50": 18, "50 to 100": 35, "100 to 150": 22, "150 to 200": 11, "200 to 250": 5, "250 to 300": 4, "over 300": 4}, "percent_of_heat_by_branch": {"1": 24, "2": 30, "3": 22, "4": 4, "5": 2, "6": 2, "7 to 60": 16}, "modes_that_carry_the_most_heat": [{"branch": 2, "at": "q = (1/5, 0, 0)", "equivalent_wavevectors": 6, "frequency_cm-1": 44, "speed_km_per_s": 5.0, "lifetime_ps": 76, "percent_of_heat": 6.0}, {"branch": 3, "at": "q = (1/5, 0, 0)", "equivalent_wavevectors": 6, "frequency_cm-1": 77, "speed_km_per_s": 8.6, "lifetime_ps": 22, "percent_of_heat": 5.1}, {"branch": 1, "at": "q = (1/5, 0, 0)", "equivalent_wavevectors": 6, "frequency_cm-1": 39, "speed_km_per_s": 4.5, "lifetime_ps": 54, "percent_of_heat": 3.4}, {"branch": 3, "at": "q = (0, 1/5, 1/5)", "equivalent_wavevectors": 6, "frequency_cm-1": 95, "speed_km_per_s": 8.6, "lifetime_ps": 18, "percent_of_heat": 3.4}, {"branch": 2, "at": "q = (1/5, 0, 1/5)", "equivalent_wavevectors": 6, "frequency_cm-1": 53, "speed_km_per_s": 4.9, "lifetime_ps": 46, "percent_of_heat": 2.8}, {"branch": 2, "at": "q = (0, 0, 1/5)", "equivalent_wavevectors": 2, "frequency_cm-1": 30, "speed_km_per_s": 4.5, "lifetime_ps": 160, "percent_of_heat": 2.5}, {"branch": 1, "at": "q = (0, 0, 1/5)", "equivalent_wavevectors": 2, "frequency_cm-1": 30, "speed_km_per_s": 4.5, "lifetime_ps": 160, "percent_of_heat": 2.5}, {"branch": 3, "at": "q = (1/5, 0, 1/5)", "equivalent_wavevectors": 6, "frequency_cm-1": 93, "speed_km_per_s": 8.3, "lifetime_ps": 13, "percent_of_heat": 2.3}], "heat_capacity_weighted_anharmonic_linewidth_percent_of_frequency": 0.95, "cubic_forces_at_classical_thermal_displacements_percent_of_harmonic": 13, "four_phonon_percent_of_heat_carrying_phonons_scattering": 2, "tunnelling_percent_of_conductivity": 4}, "ground_state": {"method": "r²SCAN+U", "program": "dft", "energy_above_hull_meV_per_atom": 0, "magnetic_order": "ferromagnetic", "kind_of_order_is_decided_in_this_method": false}, "notes_on_the_results": {"notes": ["The conductivity would be 3% higher without four-phonon scattering, and unchanged in the relaxation-time approximation.", "Our own correction for the longest sound waves, which phono3py's mesh samples poorly, gives 14% of the conductivity.", "The grains' walls are taken to scatter every phonon. The conductivity in grains includes 0.69 W/(m K) of tunnelling, which was calculated again with the walls' scattering added to the modes' widths. The values by axis within one grain include tunnelling.", "Tunnelling isn't calculated again for the mean values without four-phonon scattering and with one isotope of each element, but is held at 0.69 W/(m K).", "By the fitted force constants, the lowest optical mode at Γ is 166 cm⁻¹, with 58% of its kinetic energy on Sc, 29% on O (17% on O2 and 12% on O1) and 14% on Cr (12% on Cr1); and the lowest mode of the waves that double the cell, at q = (1/2, 0, 1/2), is 109 cm⁻¹, with 52% of its kinetic energy on Sc, 30% on O (23% on O1) and 18% on Cr (18% on Cr2). A mode can be low because its atoms are heavy, so these shares needn't show which atom is held most loosely.", "A separate calculation of its harmonic spectrum, by frozen waves, found no imaginary mode at its own wavevectors.", "The remaining notes are on the crystal's structure and ground state.", "The magnetic order is undecided, since the lowest states are too close to rank with confidence.", "The gap depends on the order: in r²SCAN+U and on the same k-points, another state, with opposed spins and no net moment, has a gap that is 0.24 eV wider."]}, "run_times": {"this_property": ["Drawing of randomly displaced supercells: 2 s on 4 vCPUs (Intel Xeon).", "r²SCAN+U single point, 74 runs (spin-polarised): from 11 s (60 atoms, 4 k-points) to 49 s (100 atoms, 2×2×2 k-mesh) on 16 vCPUs (AMD EPYC), summing to 29 min.", "PBEsol+U single point (20 atoms, 54 k-points, spin-polarised): 14 s on 4 vCPUs (Intel Xeon).", "PBEsol+U single point (20 atoms, 196 k-points, spin-polarised): 7 s on 16 vCPUs (AMD EPYC).", "PBEsol+U relaxation (20 atoms, 54 k-points, spin-polarised, 5 steps): 8 s on 16 vCPUs (AMD EPYC).", "PBEsol+U single point with band energies, 3 runs (20 atoms, 196 k-points, spin-polarised): from 11 s (bands at 30 k-points) to 26 s (bands at 38 k-points) on 16 vCPUs, summing to 49 s.", "PBEsol+U DFPT permittivity and Born charges with their ground state (20 atoms, 81 k-points, spin-polarised): 2.0 min on 16 vCPUs (AMD EPYC).", "phono3py and FourPhonon, phonon Boltzmann transport with three-phonon scattering and randomly sampled four-phonon processes, after a fit of force constants to given forces (20 atoms, 375 three-phonon q-points): 5.8 min on 16 vCPUs (AMD EPYC).", "Together these used 10 vCPU-hours."]}}